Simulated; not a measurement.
{"formula": "Rb3V(PO4)2", "space_group": "P-3m1", "property": "refractive index and optical absorption", "method": {"name": "r²SCAN+U by independent particles, moved to HSE06's gap, without excitons, local fields, phonons or spin–orbit coupling", "program": "dft", "known_error": "We have no test on magnets, and in our tests on 54 other crystals with direct gaps over 1.2 eV, it missed the refractive index measured below the gap by 3% on average."}, "notes": ["In a magnet one shift for all transitions is crude, and those within an ion's own shell, which colour many such crystals, are missing.", "The onsets share the error of HSE06's gap. In our tests on seven magnetic oxides of Ti or V, HSE06's gap was 0.9 to 2.2 eV wider than the measured one.", "The remaining notes are on the crystal's structure and ground state.", "In our tests on oxides, the gap in r²SCAN with a U missed measured ones by 0.5 eV on average, and was about as often too wide as too narrow.", "r²SCAN+U can choose the wrong magnetic order, or give one to a crystal that really has none."], "caution": "Some of these results are doubtful; see the notes after them.", "structure": {"cell": {"a": 5.432, "c": 8.023}, "sites": [["Rb", "1a", 0, 0, 0], ["Rb", "2d", "1/3", "2/3", 0.2381], ["V", "1b", 0, 0, 0.5], ["P", "2d", "1/3", "2/3", 0.705], ["O", "2d", "1/3", "2/3", 0.8947], ["O", "6i", 0.1775, 0.8225, 0.6434]], "relaxed_in": "r²SCAN+U (U = 1 eV on V)", "starting_structure": "a calculated one from the Alexandria database"}, "values": {"refractive_index_at_long_wavelengths": 1.68, "electronic_permittivity": 2.82, "refractive_index_at_589_nm": 1.7, "refractive_index_at_589_nm_by_polarisation": {"across c": 1.71, "along c": 1.68}, "birefringence_at_long_wavelengths": 0.032, "birefringence_at_589_nm": 0.038, "abbe_number": 38, "onset_of_direct_absorption_at_1_per_μm_eV": 3.27, "onset_above_band_gap_eV": 0.19, "onset_of_direct_absorption_at_10_per_μm_eV": 4.61, "direct_absorption_at_589_nm_per_μm": 0, "efficiency_of_an_ideal_solar_cell_0.5_μm_thick_by_direct_absorption_percent": 1.2}, "ground_state": {"method": "r²SCAN+U", "program": "dft", "energy_above_hull_meV_per_atom": 0, "magnetic_order": "antiferromagnetic"}, "notes_on_the_results": {"notes": ["Every transition is moved up by 1.56 eV, which makes the least direct gap 3.19 eV, as in HSE06. The band gap in HSE06 is 3.08 eV, and without phonons nothing is absorbed between the two.", "The transition across r²SCAN+U's least direct gap is forbidden or nearly so: its Kane energy 2|p|²/m is under 0.01 eV. No transition at that point up to 3.0 eV higher has a mean Kane energy of 1 eV.", "Some polarisation reaches 1 per μm at 3.26 eV, but from 3.55 to 4.36 eV none does, and only at 4.40 eV do they all. By axis, it is first reached at 3.26 eV across c and 4.37 eV along c. In between, the strongest absorption falls back to 0.00 per μm, at 3.72 eV.", "Up to 10 eV, the mean ε₂, smoothed by 0.1 eV, has 6 peaks, of which the lowest in energy and the most prominent are 0.16 at 3.4 eV, 0.97 at 4.7 eV, 1.4 at 8.2 eV and 1.6 at 9.2 eV.", "Sunlight (AM1.5G) offers 1.5 mA/cm² above the band gap of 3.08 eV, of which a film 500 nm thick on a mirror, with no reflection at its front, absorbs 0.5 by direct transitions. With only the radiative loss of a perfect absorber with that gap, a film's efficiency would be 1.2%.", "The order of its spins splits polarisations that the given structure makes alike, so the spread of the onsets is unsure, and the birefringence may owe something to that order.", "A weaker band lies below the main absorption, and the onset at 1 per μm may be either's."]}, "run_times": {"this_property": ["HSE06 single point with band energies (28 atoms, 30 k-points, bands at 7 k-points, spin-polarised): 4.3 min on 16 vCPUs (Intel Xeon).", "r²SCAN+U single point with independent-particle optics (28 atoms, 144 k-points, 195 bands, k·p interpolation between the k-points, spin-polarised): 3.5 min on 16 vCPUs (Intel Xeon).", "r²SCAN+U single point with independent-particle optics (28 atoms, 144 k-points, 1 k-point for the optics, 51 empty bands, spin-polarised): 1.8 min on 16 vCPUs (Intel Xeon).", "Together these used 2.6 vCPU-hours."]}}